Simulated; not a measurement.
{"formula": "K2B12F12·4H2O", "space_group": "P-1", "property": "refractive index and optical absorption", "method": {"name": "r²SCAN by independent particles, moved to HSE06's gap, without excitons, local fields, phonons or spin–orbit coupling", "program": "dft", "known_error": "In our tests on 54 crystals with direct gaps over 1.2 eV, it missed the refractive index measured below the gap by 3% on average, while Abbe numbers were about a quarter too high, and absorption near the edge was often only half the measured."}, "notes": ["The remaining notes are on the crystal's structure and ground state.", "The gap in r²SCAN is typically 20 to 30% too narrow, by our tests."], "caution": "Some of these results are doubtful; see the notes after them.", "values": {"refractive_index_at_long_wavelengths": 1.54, "electronic_permittivity": 2.36, "refractive_index_at_589_nm": 1.55, "birefringence_at_long_wavelengths": 0.008, "birefringence_at_589_nm": 0.007, "abbe_number": 56, "onset_of_direct_absorption_at_1_per_μm_eV": 7.86, "onset_above_band_gap_eV": 3.8, "onset_of_direct_absorption_at_10_per_μm_eV": 8.24, "direct_absorption_at_589_nm_per_μm": 0, "efficiency_of_an_ideal_solar_cell_0.5_μm_thick_by_direct_absorption_percent": 0.0}, "structure": {"cell": {"a": 8.258, "b": 8.464, "c": 13.037, "alpha": 99.85, "beta": 103.02, "gamma": 103.89}, "sites": [["K", "2i", 0.0352, 0.3482, 0.3663], ["K", "2i", 0.4155, 0.1582, 0.1121], ["H", "2i", 0.0231, 0.0015, 0.1843], ["H", "2i", 0.0324, 0.0579, 0.7216], ["H", "2i", 0.0826, 0.3122, 0.6087], ["H", "2i", 0.2476, 0.4587, 0.6314], ["H", "2i", 0.2714, 0.0261, 0.8442], ["H", "2i", 0.4494, 0.1525, 0.8666], ["H", "2i", 0.4614, 0.4248, 0.3358], ["H", "2i", 0.5104, 0.4581, 0.7399], ["B", "2i", 0.0128, 0.5976, 0.1295], ["B", "2i", 0.0707, 0.4075, 0.0991], ["B", "2i", 0.0629, 0.714, 0.0324], ["B", "2i", 0.1556, 0.4079, 0.9851], ["B", "2i", 0.1511, 0.5966, 0.9433], ["B", "2i", 0.2036, 0.5983, 0.085], ["B", "2i", 0.2795, 0.9552, 0.4595], ["B", "2i", 0.3867, 0.7991, 0.4278], ["B", "2i", 0.406, 0.9732, 0.365], ["B", "2i", 0.3875, 0.8773, 0.565], ["B", "2i", 0.4196, 0.1547, 0.4637], ["B", "2i", 0.4071, 0.0961, 0.5879], ["O", "2i", 0.0437, 0.978, 0.7656], ["O", "2i", 0.127, 0.4136, 0.5869], ["O", "2i", 0.3923, 0.0535, 0.8865], ["O", "2i", 0.4742, 0.5491, 0.7156], ["F", "2i", 0.0155, 0.6747, 0.2319], ["F", "2i", 0.1316, 0.3274, 0.1775], ["F", "2i", 0.1003, 0.9208, 0.4293], ["F", "2i", 0.1054, 0.8877, 0.0542], ["F", "2i", 0.2841, 0.3326, 0.9762], ["F", "2i", 0.2713, 0.673, 0.8953], ["F", "2i", 0.2991, 0.6338, 0.375], ["F", "2i", 0.3324, 0.9647, 0.2573], ["F", "2i", 0.2963, 0.7776, 0.6191], ["F", "2i", 0.3283, 0.1687, 0.6578], ["F", "2i", 0.3561, 0.2814, 0.4307], ["F", "2i", 0.3715, 0.6663, 0.1524]], "relaxed_in": "r²SCAN", "starting_structure": "a measured one from the Crystallography Open Database"}, "ground_state": {"method": "r²SCAN", "program": "dft", "energy_above_hull_meV_per_atom": 241, "magnetic_order": "none"}, "notes_on_the_results": {"notes": ["Every transition is moved up by 0.94 eV, which makes the least direct gap 4.06 eV, as in HSE06. That is also its band gap, to within 0.02 eV.", "The transition across r²SCAN's least direct gap, at Γ, is forbidden or nearly so: its Kane energy 2|p|²/m is under 0.01 eV. No transition at that point up to 3.0 eV higher has a mean Kane energy of 1 eV.", "Direct absorption that is under 1 per μm, but can still matter in a thick piece, begins at the least direct gap of 4.06 eV.", "Some polarisation reaches 1 per μm at 5.54 eV, but from 6.75 to 7.39 eV none does, and only at 8.03 eV do they all. The first polarisation lies at 47° from c and the last at 39° from c, 75° apart. In between, the strongest absorption falls back to 0.19 per μm, at 6.84 eV.", "Up to 11 eV, the mean ε₂, smoothed by 0.1 eV, has a peak of 14 at 8.4 eV.", "A weaker band lies below the main absorption, and the onset at 1 per μm may be either's.", "The onsets share the error of HSE06's gap. In our tests on crystals other than halides to which it gave 4 to 6 eV, HSE06 missed 14 measured band gaps by 0.4 eV on average, nearly always too narrow, and 28 edges of absorption by as much, either way.", "The remaining notes are on the crystal's structure and ground state.", "The crystal's relaxation moved far from the starting structure."]}, "run_times": {"this_property": ["HSE06 single point with band energies (76 atoms, 8 k-points, bands at 4 k-points): 52 s on 32 vCPUs (Intel Xeon).", "r²SCAN single point with independent-particle optics (76 atoms, 24 k-points, 12-point k-mesh for the optics, 364 bands, k·p interpolation between the k-points): 1.7 min on 16 vCPUs (Intel Xeon).", "r²SCAN single point with independent-particle optics (76 atoms, 24 k-points, 1 k-point for the optics, 109 empty bands): 46 s on 16 vCPUs (Intel Xeon).", "Together these used 67 vCPU-minutes."]}}